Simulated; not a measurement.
{"formula": "ZnTiN2", "space_group": "Pna2_1", "property": "second-order optical susceptibility", "method": {"name": "r²SCAN perturbation theory to third order, for the electrons at low frequency with the ions held", "program": "The DFT code, with our own scripts for the figures over directions", "known_error": "In our tests on 17 crystals with gaps over 1.5 eV in r²SCAN, a main entry was typically 15% from the one measured with infrared light and at worst 3 times it, in NaNO₂, and small entries were far rougher."}, "notes": ["The response has local fields but no excitons, and keeps r²SCAN's own gap, which is about 2.9 eV on its k-mesh, though a mesh can miss the band edges.", "d is half of χ⁽²⁾, in Voigt's notation with x, y and z along a, b and c. Symmetry, and Kleinman's at low frequency, gives the entries that aren't listed, and all change sign in the inverted crystal.", "A powder's d is Kurtz and Perry's root mean square over orientations, which ignores phase matching. The largest d is a size, without its sign.", "The remaining notes are on the crystal's structure and ground state.", "The gap in r²SCAN is typically 20 to 30% too narrow, by our tests."], "caution": "The crystal's structure or ground state is in some doubt; see the notes after the results.", "values": {"powder_d_pm_per_V": 24.9, "largest_d_with_pump_and_harmonic_polarised_alike_pm_per_V": 43.0, "light_polarised_for_that_d": "along c", "d_pm_per_V": {"d33": -43.0, "d32": 24.9, "d31": 22.2}, "refractive_indices_for_light_polarised": {"along a": 2.685, "along b": 2.652, "along c": 2.743}, "miller_ratio_pm_per_V": 0.102}, "structure": {"cell": {"a": 5.653, "b": 6.525, "c": 5.189}, "sites": [["Zn", "4a", 0.0867, 0.124, 0], ["Ti", "4a", 0.0835, 0.6258, 0.0008], ["N", "4a", 0.0709, 0.6147, 0.6301], ["N", "4a", 0.0896, 0.1349, 0.6058]], "relaxed_in": "r²SCAN", "starting_structure": "a calculated one from the Materials Project"}, "ground_state": {"method": "r²SCAN", "program": "dft", "energy_above_hull_meV_per_atom": 0, "magnetic_order": "none"}, "notes_on_the_results": {"notes": ["Miller's ratio is the powder's d over the cube of the mean linear susceptibility. The run bounds its own numerical error at 0.04 pm/V in an entry of d.", "The remaining notes are on the crystal's structure and ground state.", "Only estimates put some other structures of this formula higher, so one may still be lower. They rest partly on a stored DFT result in the DFT code's r²SCAN, and partly on a structure that a learned potential relaxed, and DFT didn't."]}, "run_times": {"this_property": ["r²SCAN DFPT Raman tensors and χ⁽²⁾ with their ground state (16 atoms, 3×3×3 k-mesh, 150-point k-mesh for the density and further k-points of its own for the field's response): 78 s on 16 vCPUs (AMD EPYC)."]}}